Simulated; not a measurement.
{"formula": "Pb8Zn(BO3)6", "space_group": "R-3", "property": "Seebeck coefficient against doping and temperature", "of": {"carriers": "electrons"}, "method": {"name": "Boltzmann equation at a constant relaxation time, on r²SCAN's bands with spin–orbit coupling", "program": "The DFT code and BoltzTraP2 26.3.1", "known_error": "In our only tests with gaps over 1 eV in r²SCAN, on three oxides and TiCoSb, whose gaps reach 2.2 eV, it fell short of all 14 measured coefficients, typically by a third."}, "notes": ["BoltzTraP2 interpolated the bands from 100 k-points that symmetry leaves distinct, and misses further points near the edges by about 1 meV.", "Each mass is that of one parabolic band with as many electrons and the same conductivity or Seebeck coefficient.", "The values without an axis are for grains of all orientations side by side.", "While one sign of carrier conducts, the coefficient depends on how the relaxation time changes with energy, and not on its length. The second set of values has scattering in proportion to the density of states, which in doped crystals missed measurements by more, nearly always falling short, and sometimes had the wrong sign.", "The highest power factor is sought among the dopings of 10¹⁷ to 10²¹ per cm³ that give the coefficient the carriers' own sign, and leave the Fermi level within 0.5 eV of the gap.", "Doping only moves the Fermi level in the static crystal's bands, which is crude at 10²¹ per cm³. Phonon drag and polarons are left out, and whether the crystal can be so doped or so heated isn't calculated.", "The remaining notes are on the crystal's structure and ground state.", "The gap in r²SCAN is typically 20 to 30% too narrow, by our tests.", "With spin–orbit coupling a gap in r²SCAN is usually too narrow, so it needn't be nearer the real one than the gap without."], "structure": {"cell": {"a": 9.59, "c": 18.251}, "sites": [["Pb", "6c", 0, 0, 0.1907], ["Pb", "18f", 0.0333, 0.2695, 0.5853], ["Zn", "3a", 0, 0, 0], ["B", "18f", 0.0183, 0.6034, 0.5724], ["O", "18f", 0.0081, 0.3999, 0.129], ["O", "18f", 0.03, 0.187, 0.072], ["O", "18f", 0.0663, 0.5596, 0.4138]], "relaxed_in": "r²SCAN", "starting_structure": "a calculated one from the Materials Cloud three-dimensional crystals database, as copied in the data set Massive Atomic Diversity"}, "values": {"net_doping_per_cm3": [1e+18, 1e+19, 1e+20, 1e+21], "seebeck_coefficient_microvolt_per_K": {"300 K": [-679, -481, -283, -90], "600 K": [-722, -524, -325, -119], "900 K": [-741, -542, -343, -137]}, "seebeck_coefficient_with_scattering_by_density_of_states_microvolt_per_K": {"300 K": [-659, -461, -267, -111], "600 K": [-744, -545, -348, -156], "900 K": [-768, -569, -371, -168]}, "seebeck_coefficient_by_axis_microvolt_per_K": {"a": {"300 K": [-688, -489, -292, -96], "600 K": [-727, -529, -330, -122], "900 K": [-742, -543, -344, -136]}, "c": {"300 K": [-644, -446, -247, -55], "600 K": [-695, -497, -298, -99], "900 K": [-734, -535, -337, -146]}}, "conductivity_over_relaxation_time_1e18_per_ohm_m_s": {"300 K": [0.012, 0.12, 1.1, 9.4], "600 K": [0.009, 0.09, 0.89, 7.6], "900 K": [0.0075, 0.075, 0.74, 6.5]}, "conductivity_over_relaxation_time_by_axis_1e18_per_ohm_m_s": {"a": {"300 K": [0.014, 0.14, 1.4, 12], "600 K": [0.011, 0.11, 1.1, 10], "900 K": [0.0096, 0.096, 0.95, 8.5]}, "c": {"300 K": [0.0071, 0.071, 0.67, 4.0], "600 K": [0.0042, 0.042, 0.4, 3.0], "900 K": [0.0032, 0.032, 0.31, 2.6]}}, "fermi_level_above_the_conduction_band_bottom_eV": {"300 K": [-0.15, -0.09, -0.03, 0.06], "600 K": [-0.35, -0.23, -0.11, 0.04], "900 K": [-0.55, -0.37, -0.19, 0.02]}, "conductivity_mass_in_electron_masses": {"300 K": [2.4, 2.4, 2.5, 3.0], "600 K": [3.1, 3.1, 3.2, 3.7], "900 K": [3.8, 3.8, 3.8, 4.3]}, "seebeck_mass_in_electron_masses": {"300 K": [4.2, 4.2, 4.1, 3.2], "600 K": [2.9, 2.9, 2.9, 2.2], "900 K": [2.3, 2.3, 2.2, 1.8]}, "highest_power_factor_over_relaxation_time_1e10_W_per_m_K2_s": {"300 K": 12, "600 K": 14, "900 K": 14}, "doping_at_that_power_factor_per_cm3": {"300 K": 3e+20, "600 K": 4e+20, "900 K": 5e+20}, "seebeck_coefficient_at_that_power_factor_microvolt_per_K": {"300 K": -179, "600 K": -193, "900 K": -197}, "gap_of_these_bands_eV": 3.19}, "ground_state": {"method": "r²SCAN", "program": "dft", "energy_above_hull_meV_per_atom": 6, "magnetic_order": "none"}, "notes_on_the_results": {"notes": ["The bands have a gap of 3.19 eV, against a gap of 3.30 eV without spin–orbit coupling.", "Within 0.3 eV of their bottom, the conduction bands have minima at the zone-boundary point k = (0.5, 0, 0.5) (3 valleys) and at the zone-boundary point k = (0.5, 0, 0.5) (3 valleys, 0.28 eV higher). Here k is in the reciprocal axes of the conventional cell. Valleys with a barrier of under 15 meV between them count as one."]}, "run_times": {"this_property": ["r²SCAN+SOC single point with band energies, 2 runs (33 atoms, 3×3×3 k-mesh): 26 s (bands at 16 k-points) and 94 s (bands at 124 k-points) on 16 vCPUs (Intel Xeon).", "BoltzTraP2, band interpolation and Boltzmann transport (33 atoms, 19 bands, 100 irreducible k-points): 4 s on 4 vCPUs (AMD EPYC).", "BoltzTraP2, band interpolation and search for valleys (33 atoms, 19 bands, 100 irreducible k-points): 2 s on 4 vCPUs (AMD EPYC).", "Together these used 32 vCPU-minutes."]}}